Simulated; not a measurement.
{"formula": "Cs3In5Ga4", "space_group": "I-4m2", "property": "relaxed structure and formation energy", "method": {"name": "r²SCAN", "program": "dft", "known_error": "On alloys and other crystals with few anions or none in our tests, it missed measured formation enthalpies by 0.05 eV per atom and volumes by 1.5% on average. Its competing phases and elements may have used any of our builds. Put on one zero, their energies agreed within 0.13 meV per atom in nine of ten, but about one magnetic run in fifty ended in another state."}, "notes": ["A learned potential took the relaxation's first steps, and DFT finished it. No distortion of lower symmetry was looked for, except any that an order of spins or orbitals brings, so the crystal may be unstable against one.", "The hull is built from a list of measured and predicted phases of these elements, in the same method. Most of those were relaxed by a learned potential and then loosely by DFT, which in a few left the potential's cell as it was.", "A label such as Cs1 counts that element's sites, in the structure's order.", "The formation energy is relative to bcc Cs, tetragonal In and α-Ga.", "Our list of phases has no other structure of this formula, so none was compared."], "caution": "Some of these results are doubtful; see the notes after them.", "structure": {"cell": {"a": 6.844, "c": 16.014}, "sites": [["Cs", "2a", 0, 0, 0], ["Cs", "4f", 0, 0.5, 0.1256], ["In", "2b", 0, 0, 0.5], ["In", "8i", 0.209, 0, 0.223], ["Ga", "8i", 0.3198, 0, 0.3946]], "relaxed_in": "r²SCAN", "before_relaxation": {"source": "a calculated one from the Open Quantum Materials Database", "space_group": "I-4m2", "cell": {"a": 6.933, "c": 16.174}, "sites": [["Cs", "2a", 0, 0, 0], ["Cs", "4f", 0, 0.5, 0.1261], ["In", "2b", 0, 0, 0.5], ["In", "8i", 0.2094, 0, 0.2221], ["Ga", "8i", 0.3185, 0, 0.3949]]}}, "values": {"formation_energy_eV_per_atom": -0.258, "energy_above_hull_meV_per_atom": 0, "cohesive_energy_eV_per_atom": 2.37, "band_gap_eV": 0.31, "gap_is_direct": false, "least_direct_gap_eV": 0.49, "density_g_per_cm3": 5.54, "volume_Å3_per_atom": 31.25, "magnetic_order": "none", "dimensions_of_bonding": 3, "is_polar": false, "nearest_neighbours_Å": {"Ga–Ga": 2.47, "In–Ga": 2.76, "Cs–In": 3.85, "Cs–Ga": 3.9}, "neighbours": {"Cs1": "4 In at 3.85 Å, 4 Cs at 3.97 Å and 8 Ga at 4.01 Å", "Cs2": "6 Ga (2 at 3.90 and 4 at 4.08 Å), 3 Cs (2 at 3.97 and 1 at 3.99 Å) and 10 In (2 at 3.97, 4 at 4.02 and 4 at 4.43 Å)", "In1": "4 Ga at 2.76 Å and 4 Cs at 3.97 Å", "In2": "3 Ga (1 at 2.85 and 2 at 3.01 Å), 3 In (1 at 2.86 and 2 at 2.95 Å) and 5 Cs (1 at 3.85, 2 at 4.02 and 2 at 4.43 Å) [1 more In at 3.98 Å]", "Ga": "1 Ga at 2.47 Å, 4 In (1 at 2.76, 1 at 2.85 and 2 at 3.01 Å) and 5 Cs (1 at 3.90, 2 at 4.01 and 2 at 4.08 Å)"}, "lowest_mixture_of_other_formulas": [{"formula": "CsIn3", "space_group": "I-4m2", "share_of_atoms": 0.5, "formation_energy_eV_per_atom": -0.283, "structure_is_from": "the Materials Project"}, {"formula": "Cs3InGa8", "space_group": "I-4m2", "share_of_atoms": 0.5, "formation_energy_eV_per_atom": -0.234, "structure_is_from": "OQMD"}], "energy_above_that_mixture_meV_per_atom": 0}, "notes_on_the_results": {"notes": ["With a gap as narrow as this crystal's, r²SCAN can put the wrong valley lowest, as it does in Ge.", "The relaxed crystal is itself among the listed phases, one from OQMD.", "No moments survive from a start with parallel spins.", "The band gap is indirect, from a point near k = (0.43, 0.43, 0.02) to a point near k = (0.59, 0.41, 0). At their nearest, the two edges' k-points lie 0.15 Å⁻¹ apart. The least direct gap lies at a point near k = (0.4, 0.4, 1). Here k is in the reciprocal axes of the conventional cell.", "In r²SCAN, a gap as narrow as this crystal's is often half the real one, or less."]}, "run_times": {"relaxation_and_ground_state": ["The learned potential PET-MAD, first guess at the structure, which DFT may not use (12 atoms): 13 s on 4 vCPUs (Intel Xeon).", "r²SCAN single point, 2 runs (12 atoms): 12 s (147 k-points) and 17 s (32 k-points, spin-polarised) on 4 vCPUs (Intel Xeon 6975P-C).", "r²SCAN relaxation (12 atoms, 75 k-points, 5 steps): 27 s on 4 vCPUs (Intel Xeon 6975P-C).", "r²SCAN single point with band energies, 5 runs (12 atoms, 75 k-points): from 18 s (bands at 21 k-points) to 79 s (bands at 40 k-points) on 4 vCPUs, summing to 3.9 min.", "Together these used 20 vCPU-minutes."]}}